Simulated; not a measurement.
{"material": "amorphous Al₅₁Hf₂₄Si₁₆Nb₉ oxide", "family": "amorphous high-κ oxides", "design": {"base": "Al", "second": "Si", "second_percent": 16, "third": "Hf", "third_percent": 24, "fourth": "Nb", "fourth_percent": 9, "nitrogen": 0}, "nominal_atomic_percent": {"Al": 18.28, "Hf": 8.6, "Nb": 3.23, "O": 64.16, "Si": 5.73}, "method": "One cell of this glass, which learned potentials quenched from the melt and DFT then relaxed. One cell's values scatter about the glass's. Springs kept the hot anions from pairing. So fast a quench leaves more disorder than a real glass has, and the composition may really crystallise or unmix. VASP then calculated the cells in r²SCAN+rVV10 at one k-point, without spin. A cell counts as relaxed if no force is over 0.15 eV/Å. A learned potential proposes how the ions follow a strain or a field, and directions in which it slides are pinned. That can leave one cell's modulus a fifth too high. The moduli are Voigt's averages, an upper bound. Neighbours are counted within 1.32 times the cation's usual distance to its three nearest anions, and their means are over the cations. The mean bond length averages each kind of bond's median. The formation energy is from the elements' crystals and molecules, whose runs had their own cutoff and k-meshes, with no correction. The electrons' responses are plain r²SCAN's. The spectrum is of independent electrons on a finer mesh, with the empty bands raised by HSE06's shift. Tauc's line is fitted where α is 30,000 to 200,000 per cm, and no gap is given where it ends well below the cells' lowest transitions. The index is at 633 nm, from ε∞ in a finite field, with that spectrum's dispersion.", "check_against_measurements": {"summary": "Against measurements on dense films and bulk glasses of oxides and oxynitrides, this method's mean error, and its root-mean-square error in a change, were: density 1% low and 5% (45 cases); Young's modulus 18% low and 21% (29 cases); index 1% high and 3% (34 cases); dielectric constant κ 3% low and 37% (76 cases); Tauc gap 13% low and 23% (31 cases, and 1 with no value). Over amorphous materials of all sorts, they were 1% high and 2% for 50 bond lengths, and 1% high and 13% for 53 coordination numbers. No formation energy or thermal conductivity was compared.", "properties": {"density": {"bar": "met", "least_change_taken_as_resolved": "12%"}, "Young's modulus": {"bar": "missed, with an error in a change of 21% (23% among films), against a bar of 11% and 64% for predicting no change", "least_change_taken_as_resolved": "26%"}, "refractive index": {"bar": "missed, with an error in a change of 4.1% among films, against a bar of 3.5% and 19% for predicting no change", "least_change_taken_as_resolved": "7%"}, "dielectric constant κ": {"bar": "missed, with an error in a change of 37% (45% among films), against a bar of 15% and 90% for predicting no change", "least_change_taken_as_resolved": "57%"}, "Tauc gap": {"bar": "missed, with an error in a change of 23%, against a bar of 9% and 39% for predicting no change", "least_change_taken_as_resolved": "26%"}, "mean bond length": {"bar": "missed, with an error in a change of 2.7% among films, against a bar of 2% and 22% for predicting no change", "least_change_taken_as_resolved": "4%"}, "mean coordination number": {"bar": "missed, with an error in a change of 13% (15% among films), against a bar of 10% and 69% for predicting no change", "least_change_taken_as_resolved": "17%"}}}, "atoms_in_the_cell": {"Al": 19, "Hf": 9, "Nb": 3, "O": 66, "Si": 6}, "density_g_per_cm3": 4.726, "youngs_modulus_gpa": 126.672, "mean_coordination": 4.946, "mean_bond_length_angstrom": 1.889, "formation_energy_ev_per_atom": -3.251, "static_dielectric_constant": 9.435, "refractive_index": 1.779, "tauc_gap_ev": 4.839, "bulk_modulus_gpa": 97.632, "shear_modulus_gpa": 49.336, "electronic_dielectric_constant": 3.094, "hse06_gap_between_levels_at_gamma_ev": 4.842, "failures": [], "structure_from_the_learned_potential": {"cubic_cell_side_angstrom": 10.846, "positions_angstrom": {"Al": [[2.754, 0.669, 9.271], [9.346, 4.006, 9.201], [1.435, 4.949, 4.398], [4.426, 2.889, 0.501], [6.713, 7.536, 0.221], [10.811, 1.414, 10.75], [0.227, 9.637, 9.312], [10.543, 2.911, 5.232], [9.295, 9.685, 0.696], [9.371, 4.968, 1.304], [4.768, 7.151, 8.518], [0.912, 4.866, 7.326], [3.021, 5.021, 1.532], [9.848, 6.794, 7.607], [8.343, 0.906, 9.104], [4.427, 8.189, 2.5], [1.682, 8.256, 4.443], [6.77, 6.167, 3.011], [8.444, 8.83, 8.885]], "Hf": [[8.913, 1.451, 2.805], [7.303, 0.23, 6.216], [5.47, 2.775, 3.304], [4.254, 1.574, 6.16], [7.533, 9.33, 3.445], [3.804, 3.788, 8.894], [9.682, 6.349, 3.953], [4.611, 9.0, 5.35], [7.186, 3.372, 6.642]], "Nb": [[1.422, 10.775, 6.262], [0.807, 7.608, 1.334], [7.18, 7.153, 6.185]], "O": [[2.766, 8.144, 6.106], [0.271, 1.327, 6.092], [8.875, 3.016, 5.752], [10.387, 6.343, 1.956], [3.019, 10.766, 5.309], [3.913, 2.29, 4.412], [10.324, 4.571, 4.209], [5.726, 4.841, 3.737], [5.326, 10.707, 6.373], [4.964, 3.091, 7.325], [3.917, 6.286, 2.594], [3.16, 5.171, 4.864], [1.062, 3.937, 5.852], [5.598, 10.025, 0.499], [8.382, 0.17, 4.384], [3.055, 7.307, 8.6], [6.956, 5.867, 10.707], [1.067, 8.624, 2.769], [3.631, 2.003, 9.976], [5.487, 9.437, 3.463], [2.741, 1.08, 7.551], [1.407, 9.369, 7.912], [7.425, 2.626, 2.842], [6.17, 7.487, 1.921], [0.893, 6.693, 7.28], [9.06, 8.849, 2.27], [5.236, 5.454, 8.739], [6.312, 2.013, 5.348], [3.605, 10.034, 9.553], [9.587, 5.066, 10.492], [9.883, 3.34, 1.76], [1.06, 0.382, 9.751], [7.206, 1.028, 10.412], [9.666, 2.26, 9.563], [1.6, 4.223, 2.676], [7.068, 9.099, 5.507], [5.748, 3.497, 10.288], [7.939, 7.279, 7.987], [3.308, 8.504, 3.834], [10.097, 8.266, 8.57], [6.925, 5.355, 6.137], [0.051, 2.095, 3.581], [2.015, 6.356, 0.862], [8.024, 8.61, 10.619], [5.253, 7.031, 4.71], [0.886, 6.656, 4.401], [5.327, 1.598, 1.458], [7.717, 7.22, 4.108], [3.43, 4.397, 10.78], [0.612, 9.441, 5.275], [7.442, 0.054, 1.991], [7.647, 1.689, 7.663], [5.297, 7.978, 10.007], [9.271, 6.943, 5.929], [7.824, 10.168, 7.947], [10.08, 4.969, 7.878], [4.161, 3.672, 2.075], [9.478, 10.438, 9.708], [5.46, 7.84, 7.071], [0.105, 8.888, 0.106], [7.624, 4.202, 8.647], [9.836, 0.549, 1.176], [8.207, 5.399, 2.511], [3.535, 8.65, 1.049], [1.158, 2.22, 0.971], [2.052, 4.194, 8.354]], "Si": [[4.383, 5.788, 4.101], [2.034, 7.852, 7.514], [0.567, 2.987, 2.25], [4.371, 9.233, 10.667], [6.464, 4.778, 9.661], [6.397, 0.53, 0.823]]}}, "structure_relaxed_by_dft": {"cubic_cell_side_angstrom": 10.837, "positions_angstrom": {"Al": [[2.754, 0.672, 9.262], [9.34, 3.992, 9.184], [1.427, 4.95, 4.399], [4.423, 2.892, 0.503], [6.712, 7.53, 0.229], [10.807, 1.42, 10.737], [0.23, 9.631, 9.304], [10.528, 2.909, 5.232], [9.287, 9.683, 0.698], [9.351, 4.948, 1.313], [4.77, 7.143, 8.514], [0.913, 4.867, 7.319], [3.017, 5.029, 1.532], [9.832, 6.788, 7.605], [8.337, 0.897, 9.08], [4.416, 8.185, 2.5], [1.677, 8.253, 4.439], [6.754, 6.159, 3.019], [8.443, 8.825, 8.881]], "Hf": [[8.916, 1.45, 2.807], [7.297, 0.228, 6.199], [5.461, 2.77, 3.296], [4.249, 1.567, 6.145], [7.521, 9.312, 3.43], [3.811, 3.791, 8.89], [9.666, 6.331, 3.954], [4.606, 9.001, 5.346], [7.155, 3.362, 6.633]], "Nb": [[1.425, 10.774, 6.257], [0.778, 7.606, 1.348], [7.169, 7.151, 6.176]], "O": [[2.768, 8.145, 6.102], [0.259, 1.331, 6.102], [8.847, 3.004, 5.723], [10.374, 6.315, 1.96], [3.018, 10.762, 5.293], [3.895, 2.301, 4.401], [10.315, 4.555, 4.212], [5.719, 4.828, 3.748], [5.317, 10.692, 6.381], [4.973, 3.08, 7.322], [3.93, 6.28, 2.594], [3.148, 5.193, 4.88], [1.061, 3.932, 5.85], [5.602, 10.023, 0.489], [8.368, 0.162, 4.372], [3.057, 7.295, 8.591], [6.963, 5.866, 10.697], [1.059, 8.632, 2.773], [3.631, 2.004, 9.971], [5.476, 9.435, 3.456], [2.74, 1.079, 7.544], [1.406, 9.359, 7.911], [7.417, 2.611, 2.834], [6.172, 7.491, 1.929], [0.888, 6.69, 7.266], [9.065, 8.824, 2.264], [5.239, 5.45, 8.727], [6.291, 1.996, 5.333], [3.605, 10.025, 9.535], [9.581, 5.035, 10.491], [9.867, 3.324, 1.78], [1.06, 0.389, 9.736], [7.209, 1.042, 10.393], [9.664, 2.249, 9.543], [1.603, 4.228, 2.68], [7.049, 9.09, 5.491], [5.748, 3.496, 10.288], [7.93, 7.275, 7.985], [3.305, 8.486, 3.834], [10.094, 8.25, 8.573], [6.896, 5.347, 6.144], [0.072, 2.085, 3.586], [2.003, 6.368, 0.886], [8.018, 8.605, 10.614], [5.27, 7.03, 4.699], [0.877, 6.656, 4.39], [5.327, 1.601, 1.454], [7.71, 7.213, 4.108], [3.432, 4.416, 10.768], [0.612, 9.433, 5.284], [7.452, 0.041, 1.973], [7.636, 1.683, 7.651], [5.303, 7.971, 9.997], [9.255, 6.937, 5.929], [7.838, 10.155, 7.923], [10.07, 4.965, 7.869], [4.153, 3.677, 2.073], [9.466, 10.423, 9.696], [5.455, 7.833, 7.064], [0.108, 8.895, 0.109], [7.621, 4.197, 8.632], [9.841, 0.549, 1.171], [8.192, 5.387, 2.523], [3.541, 8.644, 1.044], [1.157, 2.234, 0.96], [2.057, 4.194, 8.341]], "Si": [[4.38, 5.785, 4.108], [2.032, 7.846, 7.507], [0.577, 2.984, 2.256], [4.375, 9.228, 10.652], [6.467, 4.774, 9.652], [6.402, 0.538, 0.815]]}}, "run_times": ["melt and quench on the learned potential PET-MAD-S 1.6 (with VASP's single points, to correct its pressure), 6 runs (101 to 103 atoms): 5,442 to 5,612 s each on 4 vCPUs (AMD EPYC).", "r²SCAN+rVV10 relaxation in VASP, 6 runs (101 to 103 atoms): 413 to 745 s each on 16 vCPUs (AMD EPYC).", "r²SCAN response to a field in VASP, 4 runs (101 to 103 atoms): 1,507 to 1,905 s each on 16 vCPUs (AMD EPYC).", "r²SCAN+rVV10 force constants in VASP, 4 runs (101 to 103 atoms): 520 to 906 s each on 16 vCPUs (AMD EPYC).", "r²SCAN+rVV10 elastic constants in VASP, 6 runs (101 to 103 atoms): 662 to 1,101 s each on 16 vCPUs (AMD EPYC, Intel Xeon).", "HSE06 levels in VASP, 4 runs (101 to 103 atoms): 131 to 252 s each on 16 vCPUs (AMD EPYC, Intel Xeon).", "r²SCAN optical spectrum in VASP, 4 runs (101 to 103 atoms): 491 to 1,506 s each on 16 vCPUs (AMD EPYC, Intel Xeon)."]}